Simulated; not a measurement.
{"formula": "MgCoP2O7", "space_group": "P-1", "property": "refractive index and optical absorption", "method": {"name": "r²SCAN+U by independent particles, moved to HSE06's gap, without excitons, local fields, phonons or spin–orbit coupling", "program": "dft", "known_error": "We have no test on magnets, and in our tests on 54 other crystals with direct gaps over 1.2 eV, it missed the refractive index measured below the gap by 3% on average."}, "notes": ["In a magnet one shift for all transitions is crude, and those within an ion's own shell, which colour many such crystals, are missing.", "The onsets share the error of HSE06's gap. In our tests on 44 magnetic insulators of 3d metals, HSE06 missed the measured gap, mostly an edge of absorption, by 0.7 eV on average, and was usually too wide.", "The remaining notes are on the crystal's structure and ground state.", "In our tests on oxides, the gap in r²SCAN with a U missed measured ones by 0.5 eV on average, and was about as often too wide as too narrow.", "r²SCAN+U can choose the wrong magnetic order, or give one to a crystal that really has none."], "structure": {"cell": {"a": 6.18, "b": 6.538, "c": 6.917, "alpha": 79.02, "beta": 64.9, "gamma": 80.34}, "sites": [["Mg", "2i", 0.2006, 0.1565, 0.3742], ["Co", "2i", 0.4094, 0.3156, 0.6962], ["P", "2i", 0.1409, 0.6322, 0.1973], ["P", "2i", 0.2644, 0.8269, 0.7463], ["O", "2i", 0.0961, 0.9258, 0.6392], ["O", "2i", 0.0958, 0.7606, 0.9896], ["O", "2i", 0.1144, 0.3386, 0.6258], ["O", "2i", 0.222, 0.4084, 0.1547], ["O", "2i", 0.3129, 0.7479, 0.2274], ["O", "2i", 0.4119, 0.6328, 0.6476], ["O", "2i", 0.4392, 0.976, 0.7311]], "relaxed_in": "r²SCAN+U (U = 2.3 eV on Co)", "starting_structure": "a calculated one from the Materials Project"}, "values": {"refractive_index_at_long_wavelengths": 1.65, "electronic_permittivity": 2.73, "refractive_index_at_589_nm": 1.67, "refractive_index_at_589_nm_by_polarisation": {"nearly perpendicular to the ab plane": 1.64, "at 24° from b": 1.67, "at 13° from a": 1.68}, "birefringence_at_long_wavelengths": 0.035, "birefringence_at_589_nm": 0.037, "abbe_number": 67, "onset_of_direct_absorption_at_1_per_μm_eV": 4.88, "onset_above_band_gap_eV": 0.03, "onset_of_direct_absorption_at_10_per_μm_eV": 7.09, "direct_absorption_at_589_nm_per_μm": 0, "efficiency_of_an_ideal_solar_cell_0.5_μm_thick_by_direct_absorption_percent": 0.0}, "ground_state": {"method": "r²SCAN+U", "program": "dft", "energy_above_hull_meV_per_atom": 34, "magnetic_order": "antiferromagnetic"}, "notes_on_the_results": {"notes": ["Every transition is moved up by 1.20 eV, which makes the least direct gap 4.87 eV, as in HSE06. That is also its band gap, to within 0.02 eV.", "The transition across r²SCAN+U's least direct gap is weak: its Kane energy 2|p|²/m is 0.02 eV, as a mean over polarisations. That is summed over the 2 transitions within about 0.03 eV of the lowest. No transition at that point up to 3.0 eV higher has a mean Kane energy of 1 eV.", "Some polarisation reaches 1 per μm at 4.87 eV, and at 5.91 eV all of them do, a spread of 1.04 eV. The first polarisation lies at 36° from b and the last at 41° from c, 46° apart. In between, the strongest absorption falls back to 0.18 per μm, at 4.99 eV.", "The remaining notes are on the crystal's structure and ground state.", "Another structure of this formula, one from the Materials Project in space group P-1 too but with its atoms arranged differently, lies 34 meV per atom below the crystal."]}, "run_times": {"this_property": ["HSE06 single point with band energies (44 atoms, 12 k-points, bands at 7 k-points, spin-polarised): 72 s on 16 vCPUs (AMD EPYC).", "r²SCAN+U single point with independent-particle optics (44 atoms, 90 k-points, 293 bands, k·p interpolation between the k-points, spin-polarised): 3.4 min on 16 vCPUs (AMD EPYC).", "r²SCAN+U single point with independent-particle optics (44 atoms, 90 k-points, 1 k-point for the optics, 90 empty bands, spin-polarised): 2.8 min on 16 vCPUs (AMD EPYC).", "Together these used 2.0 vCPU-hours."]}}